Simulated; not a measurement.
{"formula": "BiCrSe3", "space_group": "P2_1/m", "property": "refractive index and optical absorption", "method": {"name": "r²SCAN+rVV10 by independent particles, moved to HSE06's gap, without excitons, local fields, phonons or spin–orbit coupling", "program": "dft", "known_error": "We have no test on magnets, and in our tests on 54 other crystals with direct gaps over 1.2 eV, it missed the refractive index measured below the gap by 3% on average."}, "notes": ["In a magnet one shift for all transitions is crude, and those within an ion's own shell, which colour many such crystals, are missing. Local fields would lower the index and the absorption most for light polarised perpendicular to its layers. In our tests on four layered semiconductors, that index less the one within the layers was 0.2 to 0.6 too high, so a large birefringence may be half the real one, and a small one many times too small or of the wrong sign. If p, d or f levels of Bi form a band edge, spin–orbit coupling mixes them, which can brighten a weak or forbidden transition, though not one that parity forbids, and can shrink the spread between polarisations.", "Spin–orbit coupling, which is left out, narrows the band gap by an estimated 0.11 eV, and may move the onsets by as much.", "HSE06 can open a false gap in a magnetic chalcogenide, pnictide or intermetallic compound of V, Cr, Fe, Co or Ni that is really a metal, or make a real gap far too wide: in one of our tests three times the measured one.", "The onsets share the error of HSE06's gap. In our tests on 44 magnetic insulators of 3d metals, HSE06 missed the measured gap, mostly an edge of absorption, by 0.7 eV on average, and was usually too wide.", "Coordinates of k are in the reciprocal axes of the conventional cell.", "The remaining notes are on the crystal's structure and ground state.", "Without spin–orbit coupling, the gap in r²SCAN+rVV10 of a compound of Pb, Bi or Po can be far wider than the real one, as it is in PbTe and Bi₂Te₃.", "With spin–orbit coupling a gap in r²SCAN+rVV10 is usually too narrow, so it needn't be nearer the real one than the gap without.", "r²SCAN+rVV10 can choose the wrong magnetic order, or give one to a crystal that really has none."], "caution": "Some of these results are doubtful; see the notes after them.", "structure": {"cell": {"a": 6.866, "b": 3.844, "c": 9.473, "beta": 90.4}, "sites": [["Bi", "2e", 0.0803, 0.25, 0.2009], ["Cr", "2e", 0.4256, 0.25, 0.8296], ["Se", "2e", 0.125, 0.25, 0.6557], ["Se", "2e", 0.4416, 0.25, 0.3244], ["Se", "2e", 0.704, 0.25, 0.0123]], "relaxed_in": "r²SCAN+rVV10", "starting_structure": "a calculated one from the Alexandria database"}, "values": {"refractive_index_at_long_wavelengths": 3.66, "electronic_permittivity": 13.4, "refractive_index_at_589_nm": 4.03, "refractive_index_at_589_nm_by_polarisation": {"at 14° from c": 3.53, "at 13° from a": 4.11, "along b": 4.42}, "birefringence_at_long_wavelengths": 0.508, "birefringence_at_589_nm": 0.893, "abbe_number": null, "onset_of_direct_absorption_at_1_per_μm_eV": 0.75, "onset_above_band_gap_eV": 0.09, "onset_of_direct_absorption_at_10_per_μm_eV": 1.52, "direct_absorption_at_589_nm_per_μm": 17, "efficiency_of_an_ideal_solar_cell_0.5_μm_thick_by_direct_absorption_percent": 19.9}, "ground_state": {"method": "r²SCAN+rVV10", "program": "dft", "energy_above_hull_meV_per_atom": 60, "magnetic_order": "ferromagnetic"}, "notes_on_the_results": {"notes": ["Every transition is moved up by 0.30 eV, which makes the least direct gap 0.67 eV, as in HSE06. The band gap in HSE06 is 0.65 eV, and without a phonon or the flip of a spin nothing is absorbed between the two.", "The transition across r²SCAN+rVV10's least direct gap, at a point near k = (0.31, 0.01, −0.15), is weak: its Kane energy 2|p|²/m is 0.50 eV, as a mean over polarisations. The first transition at that point whose mean Kane energy is 1 eV or more lies 1.56 eV higher.", "Some polarisation reaches 1 per μm at 0.68 eV, and at 1.20 eV all of them do, a spread of 0.52 eV. The first polarisation lies at 11° from a and the last at 15° from c, 63° apart.", "Up to 8 eV, the mean ε₂, smoothed by 0.1 eV, has a peak of 17 at 3.9 eV.", "Light of 589 nm lies above the direct gap, so the index there is the real part of a complex one, which we haven't tested and which can change fast with the wavelength. The mean index rises by 0.1270 from 656 to 486 nm, for an Abbe number of 24.0, which doesn't count, since the crystal absorbs at or near those wavelengths.", "Sunlight (AM1.5G) offers 61.1 mA/cm² above the band gap of 0.65 eV, of which a film 500 nm thick on a mirror, with no reflection at its front, absorbs 57.2. With only the radiative loss of a perfect absorber with that gap, a film's efficiency would be 19.9%.", "The remaining notes are on the crystal's structure and ground state.", "The crystal lies 60 meV per atom above another structure of this formula, one built by analogy with a form of CrSbSe₃, in space group Pnma."]}, "run_times": {"this_property": ["HSE06 single point with band energies, 2 runs (10 atoms, 30 k-points, bands at 13 k-points, spin-polarised): 46 to 61 s each on 16 vCPUs (AMD EPYC).", "PBEsol+U single point, 6 runs (10 atoms, 12 k-points, spin-polarised): 6 to 11 s each on 4 vCPUs (AMD EPYC), summing to 54 s.", "PBEsol+U search for the lowest filling of the orbitals (10 atoms, 12 k-points, spin-polarised, light settings): 7 s on 4 vCPUs (AMD EPYC).", "r²SCAN+rVV10 single point with independent-particle optics (10 atoms, 144 k-points, 136 bands, k·p interpolation between the k-points, spin-polarised): 54 s on 16 vCPUs (AMD EPYC).", "r²SCAN+rVV10 single point with independent-particle optics (10 atoms, 144 k-points, 1 k-point for the optics, 24 empty bands, spin-polarised): 38 s on 16 vCPUs (AMD EPYC).", "Together these used 57 vCPU-minutes."]}}